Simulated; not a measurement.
{"step": "SiH2Cl2* → SiHCl2* + H*", "covered_by": "N(CH3)2*, 5 in the cell, or 4.0 a nm²", "face": "tetragonal WSi₂(112)", "about": "Part of a network of reactions for the thermal atomic layer deposition of WSi2 on itself. The slab was cut from the crystal at rev-vdW-DF2's lattice (a = 3.226, c = 7.858 Å), and is 8.4 Å thick, with its lowest 57% of atoms held and Si outermost. In rev-vdW-DF2 it had the lowest surface energy of 19 endings of 9 low-index faces that aren't polar, each in its smallest cell, at chemical potentials midway between those of the film's equilibria with its two neighbouring solids. In rev-vdW-DF2's tests of this slab with Cl, CO and an adatom, a finer k-mesh than the energies' moved an energy of adsorption by up to 0.005 eV (0.3%), a wider cell (where the site was the same) by 0.04 eV (2.4%), and more held layers by 0.09 eV (5.5%), where the percentages are of those energies' mean size. Its outer atoms shift off their symmetric places, in patterns that lie within 0.02 eV a cell of one another. The film is taken to be this form of the crystal, though it may grow in another, or be amorphous.", "method": "Plane-wave PAW DFT in our DFT code. rev-vdW-DF2 made the structures and vibrations, from starts that learned potentials proposed, and r²SCAN+rVV10, optB88-vdW and RPBE are single points on those structures. optB88-vdW is close kin to rev-vdW-DF2, so their agreement shows little. RPBE has no dispersion, so it binds large fragments too weakly, to the slab and to each other. A star marks what is adsorbed. Energies are electronic, with no zero-point energy unless they say so. PET-MAD ran with D3 dispersion. The slab is W24Si60, with its lowest 48 atoms held, in a cell of 1.24 nm² by 27.5 Å, with a dipole correction. Its k-mesh is 2×2 shifted for structures and 3×3 for energies, which are extrapolated from a Gaussian smearing of 0.2 eV. Each energy had a search for lower electronic states. rev-vdW-DF2's also tested for a magnet, and the other methods have spin only where it found one. In a bond or a structure the slab's atoms are marked (s) and the layer's (l), and z is from the slab's highest atom under the layer alone. Atoms count as bonded within 1.22 times the sum of their covalent radii plus 0.1 Å, and hollows of different stacking aren't told apart. Wavenumbers are with the slab held still, so by the reduced mass the stretch of a bond to one of its atoms is too low, by up to about half where that atom is much the lighter. The layer is held still too, so the stretch of a heavy atom's bond to one of its light atoms can be several times too low. The layer's copies are spectators, and whatever the equation names is added to them. Every structure has that same count, which stay whole on the slab but are arranged anew, and its energy is taken against the layer alone, as its own search arranged it, which needn't be the lowest way. What is added can squeeze the spectators into the rest of a small cell, which can cost more than on a wide face at this coverage. Only a metal atom that is added, bare or in a complex, may bond to spectators, and not if one of its ligands is their like. Any other bond to one counts as another species, and so as another step. Whether such a layer would form, or last at a process's temperature, isn't tested here. Each reactant and product is at its lowest found, in a cell of its own with the whole layer. But SiH2Cl2* was sought by landing the free molecule, so a lower form may lie behind a barrier. A path may pass through such a form, and the values still count from the given one.", "the_layer_alone_in_rev-vdW-DF2": {"copies_by_their_bonds": {"N to 1 Si": 5}}, "search": "The learned potential PET-MAD began 18 scans and 40 guesses with the bonds half made, tried tops in 96 further arrangements of the spectators, and refined the lowest. DFT tried 2 of its lowest paths, and a lower one may exist. Moves between sites, of the spectators too, are taken to be faster than the step.", "known_errors": ["Against 15 barriers of small molecules on Ru, Rh, Ir and NiAl, derived from measurements (three are those of functionals that match molecular beams, one of them RPBE), the mean absolute error was 0.41 eV (46% of the mean size) in rev-vdW-DF2, 0.50 (55%) in r²SCAN+rVV10, 0.35 (39%) in optB88-vdW and 0.16 (18%) in RPBE. On average rev-vdW-DF2 put the 7 from the gas 0.56 eV (77%) too low, the 5 splittings on the surface 0.29 eV (31%) too low and the 3 recombinations 0.28 eV (22%) too high. In rev-vdW-DF2, 29 differences between them of over 0.2 eV (0.87 on average) were 58% off, and 86% had the right sign. So rev-vdW-DF2 missed our pass mark (0.2 eV and 25%, with differences under 50% off and 85% right in sign). RPBE met it. Trends between faces are barely tested. No measured case had a halogen, a precursor or a large ligand, or was on Mo or a silicide.", "That check is of clean faces. Among spectators only two values were checked, water's binding among O on Ru and CO's barrier to burning among O on Rh (with 0.44 of a layer, against the measured 0.5), and the mean absolute error was 0.18 eV (20% of the mean size) in rev-vdW-DF2, 0.33 (37%) in r²SCAN+rVV10, 0.18 (21%) in optB88-vdW and 0.27 (30%) in RPBE. These are too few for a pass.", "A lower arrangement may exist. A fragment that is no step's reactant has seldom had such a start.", "Of 161 random states and tops on covered faces, a search twice as long from another seed found one lower by over 0.1 eV for 29 (18%), by 1.12 eV at most, and only a higher one for 25. It found one for 1 of the 2 that had none.", "In 14 random cases with no spin in the narrower cells, VASP's r²SCAN+rVV10 gave the saddles' heights over their two ends within 0.008 eV of this program's on average (1.0% of their mean size), and 0.04 eV at worst."], "outcome": "The top is a saddle that was converged on DFT's forces, with a negative curvature along its mode. DFT relaxations from its two sides gave the structures before and after it. Those could stop at 0.05 eV/Å, so either may be a shelf and no true minimum.", "top_above_the_reactants_eV": {"covered": {"rev-vdW-DF2": 0.89, "r²SCAN+rVV10": 0.82, "optB88-vdW": 1.0, "RPBE": 1.83, "range": "1.01 eV, 89% of their mean size (0.18 eV without RPBE)"}, "clean": {"rev-vdW-DF2": 0.25, "r²SCAN+rVV10": 0.3, "optB88-vdW": 0.33, "RPBE": 0.31}}, "top_above_the_free_molecule_eV": {"covered": {"rev-vdW-DF2": 0.57, "r²SCAN+rVV10": 0.44, "optB88-vdW": 0.54, "RPBE": 2.13, "range": "1.69 eV, 184% of their mean size (0.13 eV without RPBE)", "signs": "agree"}, "clean": {"rev-vdW-DF2": -0.13, "r²SCAN+rVV10": -0.09, "optB88-vdW": -0.13, "RPBE": 0.49}}, "top_above_the_products_eV": {"covered": {"rev-vdW-DF2": 1.47, "r²SCAN+rVV10": 1.48, "optB88-vdW": 1.58, "RPBE": 1.55, "range": "0.11 eV, 7% of their mean size (0.11 eV without RPBE)"}, "clean": {"rev-vdW-DF2": 1.5, "r²SCAN+rVV10": 1.72, "optB88-vdW": 1.56, "RPBE": 1.53}}, "reaction_energy_eV": {"covered": {"rev-vdW-DF2": -0.58, "r²SCAN+rVV10": -0.66, "optB88-vdW": -0.58, "RPBE": 0.28, "range": "0.94 eV, 179% of their mean size (0.08 eV without RPBE)", "signs": "differ, but only by RPBE's"}, "clean": {"rev-vdW-DF2": -1.25, "r²SCAN+rVV10": -1.42, "optB88-vdW": -1.23, "RPBE": -1.22}}, "rise_of_the_top_from_the_clean_face_eV": {"rev-vdW-DF2": 0.7, "r²SCAN+rVV10": 0.53, "optB88-vdW": 0.67, "RPBE": 1.64, "range": "1.11 eV, 125% of their mean size (0.17 eV without RPBE)", "signs": "agree"}, "rates": {"about": "By transition-state theory, at kT/h over the highest in free energy of the top and the two sides, with no tunnelling, diffusion or count of equivalent paths. Where two fragments meet, a constant is per site, and is to be multiplied by both coverages. The adsorbate's atoms vibrate harmonically on a rigid slab, with imaginary modes and those under 50 cm⁻¹ raised to that, which understates the entropy of what is loosely bound. They leave out the layer's own vibrations and the entropy of its arrangements.", "°C": [200, 300, 400], "forward": {"rev-vdW-DF2_zero_point_change_to_the_top_eV": -0.06, "rev-vdW-DF2_prefactor_over_the_top_at_300_°C_per_s": "1.3e+11", "log10_rate_constant_per_s": {"rev-vdW-DF2": [2.3, 3.8, 4.9], "r²SCAN+rVV10": [3.1, 4.5, 5.5], "optB88-vdW": [1.1, 2.9, 4.1], "RPBE": [-7.7, -4.4, -2.1], "range": [10.8, 8.9, 7.6], "range_without_RPBE": [2.0, 1.6, 1.4]}}, "backward": {"rev-vdW-DF2_zero_point_change_to_the_top_eV": -0.04, "rev-vdW-DF2_prefactor_over_the_top_at_300_°C_per_s": "3.2e+12", "log10_rate_constant_per_s": {"rev-vdW-DF2": [-2.8, -0.1, 1.8], "r²SCAN+rVV10": [-2.9, -0.2, 1.7], "optB88-vdW": [-3.9, -1.0, 1.0], "RPBE": [-3.6, -0.8, 1.2], "range": [1.1, 0.9, 0.8], "range_without_RPBE": [1.1, 0.9, 0.8]}}, "from_the_gas": {"about": "Of an ideal gas that is trapped at every collision, and then either leaves or takes this step, on 15 sites a nm². It assumes a free way to where the path begins, which may be a ready hole in the layer, so the real chance may be orders of magnitude lower.", "collisions_per_site_and_s_at_10_Pa": [8000.0, 7300.0, 6700.0], "log10_chance_per_collision_if_the_way_in_is_free": {"rev-vdW-DF2": [-10.8, -9.6, -8.8], "r²SCAN+rVV10": [-9.3, -8.4, -7.8], "optB88-vdW": [-10.5, -9.4, -8.6], "RPBE": [-27.4, -23.3, -20.4], "range": [18.1, 14.9, 12.6], "range_without_RPBE": [1.5, 1.2, 1.0]}}}, "in_rev-vdW-DF2": {"apart": {"SiH2Cl2*": "it lies clear of the slab", "SiHCl2*": "Si to 1 Si", "H*": "H to 1 Si"}, "along_the_path": {"before": {"eV_against_the_top_on_the_structures_mesh": -0.51, "parting_Si2–H4_Å": 1.48, "bonded": "it lies clear of the slab"}, "top": {"eV_against_the_top_on_the_structures_mesh": 0.0, "parting_Si2–H4_Å": 1.66, "bonded": "Si to 1 Si; H to 1 Si"}, "after": {"eV_against_the_top_on_the_structures_mesh": -0.18, "parting_Si2–H4_Å": 2.6, "bonded": "Si to 1 Si; H to 1 Si"}}, "at_the_top": {"bonds_to_the_slab_Å": {"Si2–Si(s)": [2.52], "H4–Si(s)": [1.7]}, "own_bonds_Å": {"Cl1–Si2": 2.09, "Si2–H3": 1.5, "Si2–H4": 1.66, "Si2–Cl5": 2.09}, "bader_charge_e": -0.42, "bader_charges_e": {"Cl1": -0.73, "Si2": 2.37, "H3": -0.6, "H4": -0.72, "Cl5": -0.74}, "work_function_eV": {"the_layer_alone": 3.69, "with_it": 4.05}, "wavenumbers_cm-1": "79i 71 77 97 110 176 246 423 480 576 651 680 1079 1306 2038", "to_the_nearest_spectators_Å": ["Cl5–H(l) 2.58", "Cl1–H(l) 2.72", "Cl1–H(l) 2.77"], "structure_Å": "Cl1 0.00 0.00 3.26; Si2 1.55 0.28 1.89; H3 1.50 1.71 1.43; H4 1.73 -1.31 1.46; Cl5 3.23 0.13 3.14; Si(s) 2.01 -1.04 -0.20; H(l) 4.05 2.56 2.95; H(l) -2.28 -0.43 1.85; H(l) -0.53 -2.72 3.06"}}, "notes": ["The two faces' tops are bound in unlike ways, so their difference includes a change of path.", "In RPBE the reactant lies above the free molecule at this structure, so barriers and rates from that state mean little there."], "doubts": ["Some of these results are doubtful; see the notes after them."], "notes_on_the_results": {"doubts": ["In rev-vdW-DF2 1 of 5 starts of SiHCl2* on the clean face didn't stay as they were. The lowest of those became SiCl2* + H*, 0.32 eV below the given state, which may be short-lived."]}, "run_times": ["a search for a fragment's layers with the learned potential PET-MAD (165 atoms): 5,395 s on 16 vCPUs (AMD EPYC).", "anneals by molecular dynamics, and relaxations with a learned potential, and not DFT (129 atoms): 86 s on one shared H100.", "relaxations with a learned potential, and not DFT (129 atoms): 1 s on one shared H100.", "rev-vdW-DF2 relaxation of a slab in our DFT code, 5 runs (129 atoms): 134 to 363 s each on 16 vCPUs (AMD EPYC).", "rev-vdW-DF2 single point on a slab in our DFT code, with a search for lower electronic states, 4 runs (129 to 134 atoms): 40 to 313 s each on 16 vCPUs (AMD EPYC).", "a search for a fragment's poses with the learned potential PET-MAD (89 atoms): 483 s on 16 vCPUs (AMD EPYC).", "a search for a step's saddles with the learned potential PET-MAD, 2 runs (89 to 134 atoms): 597 to 3,331 s each on 16 vCPUs (AMD EPYC).", "a search for a fragment's poses among spectators with the learned potential PET-MAD (134 atoms): 925 s on 16 vCPUs (Intel Xeon).", "rev-vdW-DF2 search for a saddle and its ends in our DFT code, with the learned potential PET-MAD choosing the steps (134 atoms): 1,350 s on 16 vCPUs (Intel Xeon).", "r²SCAN+rVV10 single point on a slab in our DFT code, with a search for lower electronic states, 2 runs (129 to 134 atoms): 128 to 383 s each on 16 vCPUs (AMD EPYC, Intel Xeon).", "optB88-vdW single point on a slab in our DFT code, with a search for lower electronic states, 2 runs (129 to 134 atoms): 52 to 55 s each on 16 vCPUs (AMD EPYC).", "RPBE single point on a slab in our DFT code, with a search for lower electronic states, 2 runs (129 to 134 atoms): 35 to 121 s each on 16 vCPUs (AMD EPYC, Intel Xeon).", "rev-vdW-DF2 force constants of an adsorbate by finite differences in our DFT code (134 atoms): 988 s on 16 vCPUs (AMD EPYC)."]}